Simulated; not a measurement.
{"formula": "Ag5Au5Al2", "space_group": "C2/m", "property": "electric field gradients and quadrupole couplings", "method": {"name": "r²SCAN", "program": "dft", "known_error": "These runs use's own PAW data, which differ from the ground state's."}, "notes": ["The gradients are for atoms at rest. Vzz is the tensor's principal value of largest size. A coupling is the size of eQVzz/h, for the isotope's tabulated quadrupole moment Q (Stone, IAEA, INDC(NDS)-0833, 2021). A site's number counts its element's sites in the structure's order.", "Spin–orbit coupling is left out, which can move the gradients at and beside Au. In our tests it moved some heavy elements' by next to nothing, and Bi's in Bi₂Se₃ by over half."], "caution": "Some of these results are doubtful; see the notes after them.", "structure": {"cell": {"a": 13.337, "b": 4.476, "c": 8.174, "beta": 122.76}, "sites": [["Ag", "2a", 0, 0, 0], ["Ag", "4i", 0.0891, 0, 0.7561], ["Ag", "4i", 0.1761, 0, 0.5003], ["Au", "2d", 0, 0.5, 0.5], ["Au", "4i", 0.2543, 0, 0.2084], ["Au", "4i", 0.4293, 0, 0.759], ["Al", "4i", 0.3404, 0, 0.981]], "relaxed_in": "r²SCAN", "starting_structure": "a calculated one from the Alexandria database"}, "values": {"sites": {"Ag1": {"Vzz_1e21_V_per_m2": 1.89, "asymmetry": 0.44}, "Ag2": {"Vzz_1e21_V_per_m2": 2.11, "asymmetry": 0.67}, "Ag3": {"Vzz_1e21_V_per_m2": 1.5, "asymmetry": 0.68}, "Au1": {"Vzz_1e21_V_per_m2": 7.7, "asymmetry": 0.21, "Vzz_axis": "along b", "isotope": "197Au", "quadrupole_coupling_size_MHz": 102, "highest_NQR_line_MHz": 51.3}, "Au2": {"Vzz_1e21_V_per_m2": -8.89, "asymmetry": 0.93, "Vzz_axis": "towards a neighbouring Au", "isotope": "197Au", "quadrupole_coupling_size_MHz": 118, "highest_NQR_line_MHz": 66.6}, "Au3": {"Vzz_1e21_V_per_m2": 5.32, "asymmetry": 0.6, "Vzz_axis": "along its bonds to Ag and Al", "isotope": "197Au", "quadrupole_coupling_size_MHz": 70.3, "highest_NQR_line_MHz": 37.2}, "Al": {"Vzz_1e21_V_per_m2": 0.16, "asymmetry": 0.77, "isotope": "27Al", "quadrupole_coupling_size_MHz": 0.584, "highest_NQR_line_MHz": 0.16}}}, "ground_state": {"method": "r²SCAN", "program": "dft", "energy_above_hull_meV_per_atom": 36, "magnetic_order": "none"}, "notes_on_the_results": {"notes": ["At Au2, a coarser mesh of k-points changes the gradient by 5%.", "At Au3, a coarser mesh of k-points changes the gradient by 9%.", "By Löwdin's projections in the DFT code, Au1's d orbitals hold 9.77 electrons, and dxy + dx²−y² − (dxz + dyz)/2 − dz² is −0.03, with z along the axis of Vzz; Au2's d orbitals hold 9.68 electrons, and dxy + dx²−y² − (dxz + dyz)/2 − dz² is −0.03, with z along the axis of Vzz; Au3's d orbitals hold 9.72 electrons, and dxy + dx²−y² − (dxz + dyz)/2 − dz² is +0.03, with z along the axis of Vzz. These counts move charge from anions to cations, so they compare only between sites with like neighbours, and to about 0.03 electron. A positive imbalance makes Vzz more positive, but uneven p orbitals, which aren't counted, often outweigh it.", "The gradient at Au1, Au2 and Au3 is less sure than the known error says. Those of linear gold(I) were 11 to 38% too small, and those of square-planar gold(III) up to 1.9 mm/s off, most of all where the measured one is near zero.", "At Ag1, Ag2, Ag3 and Al, a coarser mesh of k-points may change the gradient by up to a quarter, or by 0.04 × 10²¹ V/m² where it is small.", "Where the asymmetry is near 1, Vzz's sign and axis say little."]}, "run_times": {"this_property": ["r²SCAN single point with electric field gradients (12 atoms, 980 k-points): 47 s on 16 vCPUs (Intel Xeon).", "r²SCAN single point with electric field gradients on a coarser k-mesh as a check (12 atoms, 450 k-points): 57 s on 4 vCPUs (Intel Xeon).", "r²SCAN single point (12 atoms, 450 k-points): 18 s on 16 vCPUs (AMD EPYC).", "Together these used 21 vCPU-minutes."]}}